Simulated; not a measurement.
{"formula": "Gd(NO3)(OH)2", "space_group": "P2_1", "property": "relaxed structure and ground state", "method": {"name": "r²SCANh", "program": "dft", "in_general": "The crystal is relaxed with density functional theory in a plane-wave PAW code, using r²SCANh, a hybrid of r²SCAN with a tenth of exact exchange, with spin. DFT starts from a learned potential's guess (PET-MAD or PET-OMat) where that lies near the starting structure, and from the starting structure too where the guess goes far. A few collinear magnetic orders are tried wherever a moment survives, and the relaxation keeps the starting symmetry unless such an order lowers it. All this is at 0 K, for perfectly ordered crystals, without zero-point energy, spin–orbit coupling, a Hubbard U or long-range dispersion forces. Here r²SCAN relaxes each crystal first and searches its magnetic orders. r²SCANh then relaxes it again on a coarser k-mesh, and its energy is corrected to the usual mesh by the change that r²SCAN shows between the two. That leaves an error of about 2 meV per atom in an insulator, and up to 20 in a metal. Where both functionals give a crystal no moments and a gap of over 0.15 eV, and r²SCAN shows that the coarser mesh displaces its structure, that is corrected in the same way."}, "values": {"volume_Å3_per_atom": 10.02, "density_g_per_cm3": 4.66, "formation_energy_eV_per_atom": -1.599, "band_gap_eV": 5.27, "least_direct_gap_eV": 5.27, "magnetic_order": "antiferromagnetic", "net_spin_moment_μB_per_formula_unit": 0.0, "largest_atomic_spin_moment_μB": 6.91}, "structure": {"cell": {"a": 6.318, "b": 3.72, "c": 7.727, "beta": 96.55}, "sites": [["Gd", "2a", 0.2376, 0, 0.4083], ["N", "2a", 0.2788, 0.3711, 0.0726], ["H", "2a", 0.0927, 0.9991, 0.7569], ["H", "2a", 0.3365, 0.4819, 0.6905], ["O", "2a", 0.0195, 0.0063, 0.6405], ["O", "2a", 0.1549, 0.1128, 0.0843], ["O", "2a", 0.3115, 0.499, 0.9341], ["O", "2a", 0.3722, 0.4934, 0.2151], ["O", "2a", 0.3775, 0.4939, 0.5744]], "relaxed_in": "r²SCANh", "starting_structure": "a measured one from the Crystallography Open Database", "before_relaxation": {"space_group": "P2_1", "cell": {"a": 6.355, "b": 3.723, "c": 7.749, "beta": 96.92}, "sites": [["Gd", "2a", 0.2369, 0, 0.4086], ["N", "2a", 0.2769, 0.3697, 0.0728], ["H", "2a", 0.0838, 0.9987, 0.7533], ["H", "2a", 0.3261, 0.4976, 0.6797], ["O", "2a", 0.02, 0.0097, 0.6403], ["O", "2a", 0.1529, 0.1111, 0.0842], ["O", "2a", 0.3104, 0.5017, 0.9319], ["O", "2a", 0.371, 0.4787, 0.2138], ["O", "2a", 0.3785, 0.5037, 0.5749]]}}, "measured": ["Measured at an unlisted temperature: a = 6.355 Å, b = 3.723 Å, c = 7.749 Å and β = 96.92° (Song et al., Chemistry of Materials, 2017; COD 4002700). The relaxed volume is 0.9% smaller. In the measured cell, the relaxed fractional coordinates put every atom but H within 0.06 Å of its measured place, and every H within 0.12 Å. A measured place of H is often rough, above all where it was found with X-rays, which hardly see H and put it too near the atom that it is bonded to."], "notes_on_the_results": {"notes": ["Relaxed Gd(NO₃)(OH)₂: space group P2_1, 18 atoms in the primitive cell, 10.02 Å³ per atom, 4.66 g/cm³", "Neighbours: Gd has 9 O at 2.35 to 2.61 Å. N has 3 O (1 at 1.21, 1 at 1.25 and 1 at 1.27 Å). H1 has 1 O at 0.96 Å, and faces 1 O at 2.55 Å (O–H···O 158°). H2 has 1 O at 0.96 Å, and faces 1 O at 1.91 Å (O–H···O 168°). O1 and O5 have 1 H at 0.96 Å and 3 Gd at 2.35 to 2.49 Å. O2 has 1 N at 1.25 Å and 1 Gd at 2.53 Å. O3 has 1 N at 1.21 Å. O4 has 1 N at 1.27 Å and 2 Gd at 2.57 and 2.61 Å. The shortest Gd–Gd distance is 3.72 Å.", "The strongest bonds, judged by their lengths, form layers, and the shortest contact between those is H–O at 1.91 Å. Between atoms other than H it is O–O at 2.86 Å.", "DFT ends in this structure both from the starting structure and from a learned potential's guess. Those two relaxations were in r²SCAN, from whose result r²SCANh went on.", "Formation energy: −1.599 eV per atom, from ferromagnetic hcp Gd (space group P6_3/mmc), N₂ molecules, H₂ molecules and O₂ molecules.", "Magnetism: undecided, since r²SCANh can't rank its best parallel and opposed orders. The results here are for the one that is antiferromagnetic, with no net moment. Spins are opposed in all of the Gd–Gd pairs at 3.72 Å and in half at 3.93 Å. The spins form alternating (012) layers, 2.7 Å apart. The moments within atomic spheres, whose radii are about 0.4 of each atom's shortest bond and so grow with it, are Gd ±6.91 μB. r²SCAN searched the magnetic orders from ten collinear starts, and its best with opposed spins was then relaxed in r²SCANh, as were parallel spins. In r²SCANh it lies 0.7 meV per Gd below them, which is too little to rank them. The order that can't be ranked against this one has a net moment. In r²SCAN itself, the best order with opposed spins lies 0.9 meV per Gd below parallel spins.", "r²SCAN had relaxed the crystal to 10.06 Å³ per atom.", "Band gap (r²SCANh): 5.27 eV, direct. That is in the zone of the magnetic cell, which is twice as large as the crystal's primitive cell and folds its bands. The nitrate ion also absorbs light near 4.1 eV, by an excitation within the ion, which a band gap leaves out (in water at 303 nm: Holliman et al., 2017, Sci. Rep. 7, 11105). On this structure r²SCAN's gap is 4.23 eV, and direct."]}, "run_times": {"this_calculation": ["r²SCAN single point, 15 runs (spin-polarised): from 10 s (18 atoms, 36 k-points, light settings) to 18 s (18 atoms, 54 k-points) on 4 vCPUs (AMD EPYC), summing to 3.4 min.", "r²SCAN single point, 5 runs (spin-polarised): from 9 s (36 atoms, 18 k-points, light settings) to 52 s (36 atoms, 120 k-points) on 16 vCPUs, summing to 96 s.", "r²SCAN relaxation, 5 runs (spin-polarised): from 21 s (18 atoms, 54 k-points, 10 steps) to 94 s (36 atoms, 108 k-points, 2 steps) on 16 vCPUs, summing to 3.6 min.", "r²SCANh single point, 2 runs (spin-polarised): 42 s (18 atoms, 32 k-points) and 94 s (36 atoms, 16 k-points) on 16 vCPUs (Intel Xeon).", "PBEsol+U single point, 2 runs (spin-polarised): 8 s (18 atoms, 18 k-points) and 14 s (36 atoms, 8 k-points) on 4 vCPUs (AMD EPYC).", "r²SCANh single point, 2 runs (spin-polarised): 2.6 min (18 atoms, 32 k-points) and 11 min (36 atoms, 16 k-points) on 16 vCPUs (Intel Xeon).", "r²SCANh relaxation, 2 runs (spin-polarised, 6 steps): 86 s (18 atoms, 32 k-points) and 2.6 min (36 atoms, 16 k-points) on 16 vCPUs (Intel Xeon).", "r²SCAN single point with band energies, 3 runs (36 atoms, 120 k-points, spin-polarised): from 71 s (bands at 15 k-points) to 2.6 min (bands at 112 k-points) on 16 vCPUs, summing to 5.4 min.", "r²SCANh single point with band energies (36 atoms, 16 k-points, bands at 3 k-points, spin-polarised): 2.3 min on 16 vCPUs (Intel Xeon).", "Together these used 9.0 vCPU-hours."]}}